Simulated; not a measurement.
{"formula": "CdSc2Se4", "space_group": "Fd-3m", "property": "point defect", "of": {"defect": "Sm on Cd's site"}, "method": {"name": "HSE06 supercell at one k-point, with the atoms held where r²SCAN+rVV10 left them after a search in PBEsol, and corrected for its size, with the 4f electrons of Sm held in the core, as many as Sm³⁺ has", "program": "VASP 6.6.1, with our DFT code for the band gap and the permittivities, and pydefect 0.10.1 for the correction", "known_error": "This sort of defect wasn't checked systematically, but donors' levels deeper than 0.1 eV were 0.3 eV from measured ones on average, and anion vacancies' 0.5 eV; any level at which the 4f shell of Sm gains or loses an electron is missing, and so is any charge that needs one."}, "notes": ["Charges from +1 to −1 were calculated, in a supercell of 56 atoms whose images lie 11.2 Å apart. There, at one mean-value k-point, away from Γ, VASP relaxed ten defect structures with PBEsol, and then, with r²SCAN+rVV10, the best at each charge that the defect held. A relaxation stops, often at its first step in the second functional, once it is predicted to gain under 4 meV more in the first or 8 meV in the second, and that gain is counted. One that runs out of steps may have up to 50 meV left. The size correction (after Kumagai and Oba) uses a static permittivity of 15.5.", "Only the nearest neighbours are listed, so longer bonds may be left out.", "A shallow level's depth isn't the hybrid's own, since the model takes its mass and permittivity from the study in r²SCAN."], "caution": "Some of these results are doubtful; see the notes after them.", "structure": {"origin_choice": 2, "cell": {"a": 11.229}, "sites": [["Cd", "8a", 0.125, 0.125, 0.125], ["Sc", "16d", 0.5, 0.5, 0.5], ["Se", "32e", 0.2596, 0.2596, 0.2596]], "relaxed_in": "r²SCAN+rVV10", "starting_structure": "a calculated one from the Materials Project"}, "values": {"host_band_gap_eV": 1.36, "stable_charges": [1, 0], "transition_levels": [{"charges": "+1/0", "above_valence_band_eV": 1.34, "below_conduction_band_eV": 0.01, "kind": "shallow donor"}]}, "ground_state": {"method": "r²SCAN+rVV10", "program": "our DFT code", "energy_above_hull_meV_per_atom": 0, "magnetic_order": "none"}, "notes_on_the_results": {"notes": ["VASP then ran HSE06 on two of the defect's structures and on the perfect cell, with the atoms held. Those are the states that were stable in r²SCAN or might become so, and the hybrid hasn't tested any other charge. The valence-band top is the perfect cell's highest level, moved by r²SCAN's step from its k-point to the true top, and the gap of 1.4 eV is HSE06's by our DFT code.", "As the Fermi level rises through the gap, the defect's charge goes from +1 to 0. (+1/0) is shallow: no deeper state of its electron was found, and a hydrogen-like model with a calculated band mass of 0.25 free-electron masses binds it by roughly 0.014 eV. No negative state was found to be stable in the gap.", "Counting from the valence-band top, the study from r²SCAN+rVV10's energies, in the same gap, has (+1/0) shallow, about 0.014 eV from the conduction-band bottom by a hydrogen-like model.", "At a charge of +1, it has 4 Se at 2.72 Å, where Cd had 4 Se at 2.62 Å.", "In HSE06 some of the charge is in a band at a charge of 0, so that state is left out.", "The 4f electrons of Sm are held in the core, so any band edge, level or trapping that they would bring is left out. At a charge of −1 the extra electrons spread widely from each of the search's usual starting structures that settled in PBEsol, whose conduction band lies too low. So four distorted starting structures were relaxed again at a k-point where that band lies 0.71 eV higher. None gave a settled structure with those electrons localised in the gap. A DX centre isn't ruled out.", "These further numbers aren't settled. A state at a charge of 0 isn't counted, since some of the charge is in a band. If it is counted, then by HSE06's own states, at +1 and 0, (+1/0) lies 0.45 eV inside the conduction band. The energy of so spread an electron depends on the cell. At its one k-point, the perfect crystal's lowest empty level lies 0.60 eV above the conduction-band bottom, and the electron gains up to 0.09 eV by exchange with itself.", "The remaining notes are on the crystal's structure and ground state.", "At its size, the gap in r²SCAN+rVV10 is typically 20 to 40% too narrow, by our tests, and can be under half the real one."]}, "run_times": {"this_property": ["Our DFT code, r²SCAN single point, 2 runs (14 atoms): 6 s (3×3×3 k-mesh) and 10 s (5×5×5 k-mesh) on 4 vCPUs (AMD EPYC).", "Our DFT code, r²SCAN single point with band energies, 2 runs (14 atoms, 4×4×4 k-mesh): 10 s (bands at 2 k-points) and 20 s (bands at 32 k-points) on 4 vCPUs (AMD EPYC).", "Our DFT code, HSE06 single point (14 atoms, 4×4×4 k-mesh): 33 s on 16 vCPUs (AMD EPYC 9R45).", "Our DFT code, r²SCAN single point with band energies (14 atoms, 4×4×4 k-mesh, bands at 4 k-points): 5 s on 4 vCPUs (AMD EPYC 9R45).", "Our DFT code, r²SCAN DFPT Γ-point phonons, permittivity and Born charges with their ground state (14 atoms, 4×4×4 k-mesh, 6×6×6 k-mesh for the density and further k-points of its own for the field's response): 2.4 min on 4 vCPUs (Intel Xeon 6975P-C).", "pydefect, finite-size charge corrections, 10 runs: 2 to 3 s each on 4 vCPUs, summing to 21 s.", "Its runs, timed or not, include those on the perfect crystal, and the semilocal search for the defect's structures."]}}